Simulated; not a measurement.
{"formula": "Na3Mn2PuO6", "space_group": "C2/m", "property": "magnetic ground state among collinear orders", "method": {"name": "r²SCAN+U (U = 1.7 eV on Mn and 1 eV on Pu)", "program": "dft", "known_error": "On oxides and halides with a U in our tests, it told rightly whether a magnet has a net moment or is an antiferromagnet in 158 of 184, missed measured ordered moments by 0.3 μB on average, and gave an order to 10 of 11 that really have none."}, "notes": ["The moments are spins alone, and a site's is that within a sphere whose radius is about 0.4 of its atom's shortest bond.", "A label such as O1 counts that element's sites, in the structure's order.", "The values with spin–orbit coupling rest on a further run, with no atom moved and the spins started along c. All the others leave it out. A small change in an actinide's spin doesn't show that the coupling matters little.", "The moments on plutonium are the spins alone, without the orbital moment, which opposes the spin and is usually as large or larger. The real moments on plutonium, and their order, may be quite different, or they may vanish.", "In our tests on oxides, the gap in r²SCAN with a U missed measured ones by 0.5 eV on average, and was about as often too wide as too narrow."], "caution": "Some of these results are doubtful; see the notes after them.", "structure": {"cell": {"a": 5.589, "b": 9.693, "c": 5.764, "beta": 108.66}, "sites": [["Na", "2a", 0, 0, 0], ["Na", "4g", 0, 0.3247, 0], ["Mn", "4h", 0, 0.1665, 0.5], ["Pu", "2d", 0, 0.5, 0.5], ["O", "4i", 0.2496, 0, 0.7155], ["O", "8j", 0.2335, 0.3384, 0.7161]], "relaxed_in": "r²SCAN+U (U = 1.7 eV on Mn and 1 eV on Pu)", "starting_structure": "a calculated one from the Alexandria database"}, "values": {"magnetic_order": "antiferromagnetic", "kind_of_order_is_decided_in_this_method": false, "net_moment_μB_per_formula_unit": 0.0, "site_moments_μB": {"Mn": [4.26, -4.26], "Pu": [2.72, -2.72], "O1": [0.1, -0.1], "O2": [0.1, -0.1]}, "with_spin_orbit": {"sizes_of_spin_moments_μB": {"Mn": 4.26, "Pu": 2.55}}, "without_it_on_the_same_k_points": {"sizes_of_spin_moments_μB": {"Mn": 4.26, "Pu": 2.72}}, "list_of_orders": [{"order": "spins opposed in half of the Mn–Mn pairs at 3.23 Å, 2/3 of the Mn–Pu pairs at 3.23 Å and all of the Pu–Pu pairs at 5.75 Å", "energy_meV_per_magnetic_atom": -15.3}, {"order": "spins opposed in half of the Mn–Mn pairs at 3.23 Å, 2/3 of the Mn–Pu pairs at 3.23 Å and none of the Pu–Pu pairs at 5.75 Å", "energy_meV_per_magnetic_atom": -15.1}, {"order": "the ground state's order (spins opposed in none of the Mn–Mn pairs at 3.23 Å, all of the Mn–Pu pairs at 3.23 Å and all of the Pu–Pu pairs at 5.75 Å)", "energy_meV_per_magnetic_atom": -15.0}, {"order": "spins opposed in all of the Mn–Mn pairs at 3.23 Å, 2/3 of the Mn–Pu pairs at 3.23 Å and all of the Pu–Pu pairs at 5.75 Å", "energy_meV_per_magnetic_atom": -14.9}, {"order": "Mn opposed to Pu (spins opposed in none of the Mn–Mn pairs at 3.23 Å, all of the Mn–Pu pairs at 3.23 Å and none of the Pu–Pu pairs at 5.75 Å)", "energy_meV_per_magnetic_atom": -14.5}, {"order": "parallel spins", "energy_meV_per_magnetic_atom": 0}]}, "ground_state": {"method": "r²SCAN+U", "program": "dft", "energy_above_hull_meV_per_atom": 52}, "notes_on_the_results": {"notes": ["By their coarse meshes of k-points, the list's energies can be several meV off.", "The magnetic order is undecided, since the lowest states are too close to rank with confidence. One of them has a net moment of 7.0 μB per formula unit, and the values are for another. Spins are opposed in all of the Mn–Pu pairs at 3.23 Å.", "This is the lowest state found from 16 collinear starts. The list's distances and energies, per Mn or Pu atom, are from rougher runs with fewer k-points, on the structure relaxed from parallel spins. With the two compared states relaxed and with the full k-points, this state lies 17.0 meV per Mn or Pu atom below parallel spins. The order that is lowest in the list has no final run to set against this one, so the pattern of the opposed spins is in doubt. The list leaves out further states, from −14.4 up.", "The electrons with a U may settle in several states, and this is the lowest that a search found in this cell."]}}